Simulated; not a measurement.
{"formula": "MgRh3C", "space_group": "Pm-3m", "property": "Bader charges", "method": {"name": "r²SCAN, with Bader's analysis of the density", "program": "our DFT code", "known_error": "In our tests on over 100 crystals, our DFT code's and VASP's mean charges of an element differed by 0.01 e in the median, and by about 0.3 e at most, in perchlorates, where our DFT code's match a calculation with all the electrons."}, "notes": ["A Bader charge is not an oxidation state: in a salt it's usually smaller, and in an alloy it also counts how the atoms share the space.", "Our own script averages the atoms' charges, and gives any maximum of the density on a bond between two like atoms of a non-metal or metalloid to those atoms.", "Electrons between the atoms, as in an electride, count as an atom's unless the density has a maximum there."], "values": {"mean_charges_e": {"Mg": 1.62, "Rh": -0.28, "C": -0.78}, "mean_basin_volumes_Å3": {"Mg": 5.5, "Rh": 17.7, "C": 7.1}}, "structure": {"cell": {"a": 4.035}, "sites": [["Mg", "1a", 0, 0, 0], ["Rh", "3c", 0, 0.5, 0.5], ["C", "1b", 0.5, 0.5, 0.5]], "relaxed_in": "r²SCAN", "starting_structure": "a calculated one, made by putting other elements into a structure from the Materials Project or the Crystallography Open Database and relaxing it with the learned potential PET-OMat"}, "ground_state": {"method": "r²SCAN", "program": "our DFT code", "energy_above_hull_meV_per_atom": 0, "magnetic_order": "none"}, "run_times": {"this_property": ["Our DFT code, r²SCAN single point with Bader charges (5 atoms, 1,372 k-points): 9 s on 4 vCPUs (AMD EPYC)."]}}